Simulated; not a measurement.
{"formula": "Ba3BN3", "space_group": "P4/mmm", "property": "spin–orbit splittings at the band edges", "method": {"name": "r²SCAN with spin–orbit coupling", "program": "dft", "known_error": "In our tests on 11 semiconductors with no atom heavier than tellurium, r²SCAN's split-off energies were typically 5% under the measured ones (in Carrier and Wei, arXiv:cond-mat/0403409), while its gaps are usually too narrow, and its spin splittings have had only one test against measurement (Sakano et al., arXiv:1205.3005)."}, "notes": ["The bands, and so the gap, were made self-consistent with spin–orbit coupling, with no atom moved.", "The crystal has an inversion, which with time reversal keeps every level twofold, so no band's spins are split."], "structure": {"cell": {"a": 4.127, "c": 8.67}, "sites": [["Ba", "1a", 0, 0, 0], ["Ba", "2h", 0.5, 0.5, 0.29], ["B", "1b", 0, 0, 0.5], ["N", "1c", 0.5, 0.5, 0], ["N", "2g", 0, 0, 0.3439]], "relaxed_in": "r²SCAN", "starting_structure": "a calculated one from the Open Quantum Materials Database"}, "values": {"r²SCAN_gap_without_the_coupling_eV": 0.81, "r²SCAN_gap_with_the_coupling_eV": 0.75, "valence_top_at": "Z", "conduction_bottom_at": "Γ", "valence_spin_splitting_meV": 0, "valence_spin_splitting_coefficient_α_eV_Å": 0, "conduction_spin_splitting_meV": 0, "conduction_spin_splitting_coefficient_α_eV_Å": 0}, "ground_state": {"method": "r²SCAN", "program": "dft", "energy_above_hull_meV_per_atom": 8, "magnetic_order": "none"}, "notes_on_the_results": {"notes": ["Without the coupling, neither edge is a threefold level that lies clear of the other bands, so no split-off energy is given.", "The remaining notes are on the crystal's structure and ground state.", "At its size, the gap in r²SCAN is typically 20 to 40% too narrow, by our tests, and can be under half the real one."]}, "run_times": {"this_property": ["r²SCAN+SOC single point with band energies (7 atoms, 100 k-points, with a search for the band edges over many further k-points): 9 s on 16 vCPUs (AMD EPYC)."]}}